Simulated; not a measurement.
{"formula": "Na2AgAlP2", "space_group": "Ibam", "property": "spin–orbit splittings at the band edges", "method": {"name": "r²SCAN with spin–orbit coupling", "program": "dft", "known_error": "In our tests on 11 semiconductors with no atom heavier than tellurium, r²SCAN's split-off energies were typically 5% under the measured ones (in Carrier and Wei, arXiv:cond-mat/0403409), while its gaps are usually too narrow, and its spin splittings have had only one test against measurement (Sakano et al., arXiv:1205.3005)."}, "notes": ["The bands, and so the gap, were made self-consistent with spin–orbit coupling, with no atom moved.", "The crystal has an inversion, which with time reversal keeps every level twofold, so no band's spins are split.", "The remaining notes are on the crystal's structure and ground state.", "The gap in r²SCAN is typically 20 to 30% too narrow, by our tests."], "caution": "The crystal's structure or ground state is in some doubt; see the notes after the results.", "structure": {"cell": {"a": 5.785, "b": 13.706, "c": 5.934}, "sites": [["Na", "8j", 0.2167, 0.178, 0], ["Ag", "4a", 0, 0, 0.25], ["Al", "4b", 0.5, 0, 0.25], ["P", "8j", 0.2079, 0.3918, 0]], "relaxed_in": "r²SCAN", "starting_structure": "a calculated one, made by putting other elements into a structure from the Materials Project or the Crystallography Open Database and relaxing it with the learned potential PET-OMat"}, "values": {"r²SCAN_gap_without_the_coupling_eV": 1.53, "r²SCAN_gap_with_the_coupling_eV": 1.53, "valence_top_at": "Γ", "conduction_bottom_at": "Γ", "valence_spin_splitting_meV": 0, "valence_spin_splitting_coefficient_α_eV_Å": 0, "conduction_spin_splitting_meV": 0, "conduction_spin_splitting_coefficient_α_eV_Å": 0}, "ground_state": {"method": "r²SCAN", "program": "dft", "energy_above_hull_meV_per_atom": 0, "magnetic_order": "none"}, "notes_on_the_results": {"notes": ["Without the coupling, neither edge is a threefold level that lies clear of the other bands, so no split-off energy is given.", "The remaining notes are on the crystal's structure and ground state.", "Learned potentials relaxed some other structures of this formula and put them higher, and DFT didn't calculate them, so one may still be lower."]}, "run_times": {"this_property": ["r²SCAN+SOC single point with band energies (12 atoms, 36 k-points, with a search for the band edges over many further k-points): 9 s on 16 vCPUs (Intel Xeon)."]}}